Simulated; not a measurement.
{"formula": "MgCl2·H2O", "space_group": "Pnma", "property": "Bader charges", "method": {"name": "r²SCAN+rVV10, with Bader's analysis of the density", "program": "our DFT code", "known_error": "In our tests on over 100 crystals, our DFT code's and VASP's mean charges of an element differed by 0.01 e in the median, and by about 0.3 e at most, in perchlorates, where our DFT code's match a calculation with all the electrons."}, "notes": ["A Bader charge is not an oxidation state: in a salt it's usually smaller, and in an alloy it also counts how the atoms share the space.", "Our own script averages the atoms' charges, and gives any maximum of the density on a bond between two like atoms of a non-metal or metalloid to those atoms.", "The remaining notes are on the crystal's structure and ground state.", "The gap in r²SCAN+rVV10 is typically 20 to 30% too narrow, by our tests."], "structure": {"cell": {"a": 8.827, "b": 3.61, "c": 11.238}, "sites": [["Mg", "4c", 0.1839, 0.25, 0.0216], ["O", "4c", 0.3357, 0.25, 0.1531], ["H", "4c", 0.3106, 0.25, 0.2373], ["H", "4c", 0.4452, 0.25, 0.1447], ["Cl", "4c", 0.1873, 0.25, 0.4098], ["Cl", "4c", 0.4672, 0.25, 0.627]], "relaxed_in": "r²SCAN+rVV10", "starting_structure": "a measured one from the Crystallography Open Database"}, "values": {"mean_charges_e": {"Mg": 1.75, "O": -1.3, "H": 0.63, "Cl": -0.85}, "mean_basin_volumes_Å3": {"Mg": 5.3, "O": 18.6, "H": 2.1, "Cl": 30.8}}, "ground_state": {"method": "r²SCAN+rVV10", "program": "our DFT code", "energy_above_hull_meV_per_atom": 0, "magnetic_order": "none"}, "run_times": {"this_property": ["Our DFT code, r²SCAN+rVV10 single point with Bader charges (24 atoms, 120 k-points): 9 s on 16 vCPUs (AMD EPYC)."]}}